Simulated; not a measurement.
{"series": "Re adatoms on Ge(100), with different endings", "what_changes": "the surface's ending", "about": "These values are gathered from the members' own records, and the series may have further members that aren't given here. A pair of members is compared in the methods that have both. The methods disagree on it if two put it in opposite orders, each by more than any stated margin, and it's otherwise too close to tell if one is within that margin. Signs are counted likewise. A percentage is null where the mean size is within the margin. Agreement between methods doesn't show that they're right.", "quantities": [{"quantity": "adsorption energy, in eV", "methods_and_checks": ["Plane-wave PAW in the DFT code. Sites and paths were searched on a learned potential that was corrected to each member's first method, and were converged in every semilocal one, while any hybrid's values are single points. An adsorption energy is from the clean slab and the free atom, and is negative where the atom binds. Against 26 measured adsorption energies of metal atoms, nearly all on metals, r²SCAN+rVV10's median error is 26% (0.53 eV; always guessing the measured median gives 15%), and it binds too strongly in 21. That misses our mark of 10%."], "members": [{"member": "Ge(100)-(2×1), with one H on each dimer atom", "note": "Its own record lists a doubt, and the adatom is only metastable on the surface. A rearranged structure has an adsorption energy of -4.79 eV in r²SCAN+rVV10. Its lowest site has opened a bond of the surface's caps.", "r²SCAN+rVV10": -4.122, "rev-vdW-DF2": -4.702, "PBEsol": -5.36, "HSE06+D3(BJ)": -3.731}, {"member": "bare Ge(100), with buckled dimers (p(2×2))", "note": "Its own record lists a doubt, and the adatom is only metastable on the surface. A rearranged structure has an adsorption energy of -6.31 eV in r²SCAN+rVV10.", "r²SCAN+rVV10": -5.125, "rev-vdW-DF2": -5.479, "HSE06+D3(BJ)": -4.529}], "agreement": {"margin": 0.02, "all methods": {"on_each_member's_sign": {"agree": 2, "disagree": 0}, "on_each_pair's_order": {"agree": 1, "disagree": 0}}, "rev-vdW-DF2 against r²SCAN+rVV10": {"on_each_member's_sign": {"agree": 2, "disagree": 0}, "on_each_pair's_order": {"agree": 1, "disagree": 0}, "mean_difference": -0.467, "mean_absolute_difference_as_percent_of_the_mean_size": 10.1, "mean_absolute_difference_in_changes_between_members_as_percent_of_their_mean_size": 22.5}, "HSE06+D3(BJ) against r²SCAN+rVV10": {"on_each_member's_sign": {"agree": 2, "disagree": 0}, "on_each_pair's_order": {"agree": 1, "disagree": 0}, "mean_difference": 0.494, "mean_absolute_difference_as_percent_of_the_mean_size": 10.7, "mean_absolute_difference_in_changes_between_members_as_percent_of_their_mean_size": 20.4}}}]}